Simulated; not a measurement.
{"step": "CH2CH* → C2H2* + H*", "face": "NiSi(111)", "about": "Part of a network of reactions for the thermal atomic layer deposition of NiSi on itself. The slab was cut from the crystal at rev-vdW-DF2's lattice (a = 5.156, b = 3.364, c = 5.600 Å), and is 8.2 Å thick, with its lowest 57% of atoms held and Ni and Si outermost. In rev-vdW-DF2 it had the lowest surface energy, by only 1 to 3%, of 39 endings of 9 low-index faces that aren't polar, each in its smallest cell, at chemical potentials midway between those of the film's equilibria with its two neighbouring solids. In rev-vdW-DF2's tests of this slab with Cl, CO and an adatom, a finer k-mesh than the energies' moved an energy of adsorption by up to 0.01 eV (0.8%), a wider cell (where the site was the same) by 0.009 eV (0.7%), and more held layers by 0.03 eV (2.3%), where the percentages are of those energies' mean size.", "method": "Plane-wave PAW DFT in our DFT code. rev-vdW-DF2 made the structures and vibrations, from starts that learned potentials proposed, and r²SCAN+rVV10, optB88-vdW and RPBE are single points on those structures. optB88-vdW is close kin to rev-vdW-DF2, so their agreement shows little, and RPBE has no dispersion, so it binds large fragments too weakly. A star marks what is adsorbed. Each fragment is alone in its cell on a clean face, where a film that grows is crowded and rough. Energies are electronic, with no zero-point energy unless they say so. The slab is Ni42Si48, with its lowest 51 atoms held, in a cell of 1.16 nm² by 25 Å, with a dipole correction. Its k-mesh is 2×2 shifted for structures and 3×3 shifted for energies, which are extrapolated from a Gaussian smearing of 0.2 eV. Each energy had a search for lower electronic states. rev-vdW-DF2's also tested for a magnet, and the other methods have spin only where it found one. Wavenumbers are with the slab held still, so by the reduced mass the stretch of a bond to one of its atoms is too low, by up to about half where that atom is much the lighter. Reactants and products are each at their lowest found, and apart, from runs that aren't among those timed here. Atoms count as bonded within 1.22 times the sum of their covalent radii plus 0.1 Å, and hollows of different stacking aren't told apart.", "search": "The learned potential PET-MAD began 18 scans and 40 guesses with the bonds half made, and refined the lowest, which it also tried at 24 other places. Another learned potential climbed from 32 copies of the lowest tops. DFT tried 4 of the lowest paths, and a lower one may exist. Moves between sites and conformers are taken to be faster than the step. One calculator jumped between all these structures, which is the likely cause of any warning on its trajectory's energy.", "known_errors": ["Against 15 barriers of small molecules on Ru, Rh, Ir and NiAl, derived from measurements (three are those of functionals that match molecular beams, one of them RPBE), the mean absolute error was 0.41 eV (46% of the mean size) in rev-vdW-DF2, 0.50 (55%) in r²SCAN+rVV10, 0.35 (39%) in optB88-vdW and 0.16 (18%) in RPBE. On average rev-vdW-DF2 put the 7 from the gas 0.56 eV (77%) too low, the 5 splittings on the surface 0.29 eV (31%) too low and the 3 recombinations 0.28 eV (22%) too high. In rev-vdW-DF2, 29 differences between them of over 0.2 eV (0.87 on average) were 58% off, and 86% had the right sign. So rev-vdW-DF2 missed our pass mark (0.2 eV and 25%, with differences under 50% off and 85% right in sign). RPBE met it. Trends between faces are barely tested. No measured case had a halogen, a precursor or a large ligand, or was on Mo or a silicide.", "A random 162 steps were searched again on PET-MAD alone, about three times as hard and from another seed. In rev-vdW-DF2 its top was over 0.1 eV lower (about 14% of a typical barrier) in 24, and that much higher in 11. Only 10 of the lower ones were converged saddles that lead to the products, and those were at most 0.5 eV lower.", "As a test of the program alone, VASP made r²SCAN+rVV10 single points on the same structures for 1099 steps of smaller fragments without spin. Its barriers differed from our DFT code's by a mean 0.004 eV (0.6% of their mean size), and by at most 0.03."], "outcome": "The top is a saddle that was converged on DFT's forces, with a negative curvature along its mode. DFT relaxations from its two sides gave the structures before and after it. Those could stop at 0.05 eV/Å, so either may be a shelf and no true minimum.", "top_above_the_reactants_eV": {"rev-vdW-DF2": 1.3, "r²SCAN+rVV10": 1.38, "optB88-vdW": 1.38, "RPBE": 1.49, "range": "0.19 eV, 14% of their mean size (0.08 eV without RPBE)"}, "reaction_energy_eV": {"rev-vdW-DF2": 0.23, "r²SCAN+rVV10": 0.15, "optB88-vdW": 0.24, "RPBE": 0.23, "range": "0.09 eV, 42% of their mean size (0.09 eV without RPBE)", "signs": "agree"}, "rates": {"about": "By transition-state theory, at kT/h over the highest in free energy of the top and the two sides, with no tunnelling, diffusion or count of equivalent paths. Where two fragments meet, a constant is per site, and is to be multiplied by both coverages. The adsorbate's atoms vibrate harmonically on a rigid slab, with imaginary modes and those under 50 cm⁻¹ raised to that, which understates the entropy of what is loosely bound.", "°C": [200, 300, 400], "forward": {"rev-vdW-DF2_zero_point_change_to_the_top_eV": -0.15, "rev-vdW-DF2_prefactor_over_the_top_at_300_°C_per_s": "9.2e+12", "log10_rate_constant_per_s": {"rev-vdW-DF2": [0.7, 2.9, 4.5], "r²SCAN+rVV10": [-0.2, 2.2, 3.8], "optB88-vdW": [-0.2, 2.2, 3.8], "RPBE": [-1.4, 1.2, 3.0], "range": [2.1, 1.7, 1.5], "range_without_RPBE": [0.9, 0.7, 0.7]}}, "backward": {"rev-vdW-DF2_zero_point_change_to_the_top_eV": -0.05, "rev-vdW-DF2_prefactor_over_the_top_at_300_°C_per_s": "6.5e+12", "log10_rate_constant_per_s": {"rev-vdW-DF2": [2.0, 3.9, 5.3], "r²SCAN+rVV10": [0.3, 2.5, 4.1], "optB88-vdW": [1.2, 3.3, 4.7], "RPBE": [-0.1, 2.2, 3.8], "range": [2.1, 1.7, 1.5], "range_without_RPBE": [1.7, 1.4, 1.2]}}}, "in_rev-vdW-DF2": {"apart": {"CH2CH*": "C to 2 Si; C to 1 Si", "C2H2*": "C to 1 Ni and 1 Si (×2)", "H*": "H to 1 Si"}, "along_the_path": {"before": {"eV_against_the_top_on_the_structures_mesh": -0.54, "parting_C3–H5_Å": 1.14, "bonded": "C to 2 Si; C to 1 Ni and 1 Si"}, "top": {"eV_against_the_top_on_the_structures_mesh": 0.0, "parting_C3–H5_Å": 1.83, "bonded": "C to 2 Si; C to 1 Ni and 1 Si; H to 1 Ni"}, "after": {"eV_against_the_top_on_the_structures_mesh": -0.38, "parting_C3–H5_Å": 2.82, "bonded": "C to 2 Si; C to 1 Ni and 1 Si; H to 2 Ni and 1 Si"}}, "at_the_top": {"bonds_to_the_slab_Å": {"C1–Si(s)": [1.92, 1.96], "C3–Si(s)": [1.9], "C3–Ni(s)": [2.08], "H5–Ni(s)": [1.49]}, "own_bonds_Å": {"C1–H2": 1.1, "C1–C3": 1.49, "C3–H4": 1.1}, "bader_charge_e": -1.93, "bader_charges_e": {"C1": -1.2, "H2": 0.05, "C3": -0.77, "H4": 0.05, "H5": -0.07}, "work_function_eV": {"clean": 4.92, "with_it": 4.64}, "d_band_centre_of_the_bonded_atoms_when_clean_eV": -1.9, "largest_move_of_a_slab_atom_Å": 0.42, "wavenumbers_cm-1": "575i 352 367 398 478 546 609 823 926 996 1067 1185 1861 2973 2991", "structure_Å": "C1 0.00 0.00 0.87; H2 0.43 0.26 1.85; C3 -1.34 -0.64 0.88; H4 -1.77 -0.87 1.87; H5 -2.50 0.77 1.05; Si(s) -0.27 1.51 -0.34; Si(s) 1.29 -0.86 -0.27; Si(s) -1.67 -2.02 -0.39; Ni(s) -2.55 0.45 -0.41"}}, "run_times": ["a search for a fragment's poses with the learned potential PET-MAD (95 atoms): 251 s on 16 vCPUs (AMD EPYC).", "a search for a step's saddles with the learned potential PET-MAD (95 atoms): 2,062 s on 16 vCPUs (AMD EPYC).", "rev-vdW-DF2 search for a saddle and its ends in our DFT code, with the learned potential PET-MAD choosing the steps, 2 runs (95 atoms): 476 to 619 s each on 16 vCPUs (AMD EPYC).", "rev-vdW-DF2 relaxation of a slab in our DFT code (90 atoms): 40 s on 16 vCPUs (AMD EPYC).", "rev-vdW-DF2 single point on a slab in our DFT code, with a search for lower electronic states, 3 runs (90 to 95 atoms): 27 to 287 s each on 16 vCPUs (AMD EPYC).", "r²SCAN+rVV10 single point on a slab in our DFT code, with a search for lower electronic states, 2 runs (90 to 95 atoms): 126 to 230 s each on 16 vCPUs (AMD EPYC).", "optB88-vdW single point on a slab in our DFT code, with a search for lower electronic states, 2 runs (90 to 95 atoms): 44 to 85 s each on 16 vCPUs (AMD EPYC).", "RPBE single point on a slab in our DFT code, with a search for lower electronic states, 2 runs (90 to 95 atoms): 29 to 58 s each on 16 vCPUs (AMD EPYC).", "searches for saddles and their ends with a learned potential, and not DFT (95 atoms): 10 s on one shared H100.", "rev-vdW-DF2 force constants of an adsorbate by finite differences in our DFT code (95 atoms): 626 s on 16 vCPUs (AMD EPYC)."]}